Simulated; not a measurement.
{"material": "amorphous SiO₂/largely crystalline HfO₂ with an oxide layer of 75% Gd and 25% Ra", "family": "dipole layers between amorphous silica and largely crystalline hafnia", "design": {"dopant": "Gd", "codopant": "Ra", "share": 25}, "added_cations_1e14_per_cm2": {"Gd": 5.44, "Ra": 1.81}, "method": "Learned potentials made this structure. NEP89 quenched the two films, and PET-MAD relaxed them, and then, with every mass set to 25 u, melted the middle of the stack at 5000 K, held it at 3200 K for 4.5 ps, cooled it to 1400 K in 9 ps and then to 100 K, and relaxed it. r²SCAN in VASP at 420 eV (PAW, Γ point, dipole correction) then relaxed it for up to 12 steps, towards 0.12 eV/Å. Atoms tagged 0 stayed where the potentials put them, and those tagged 2 moved as one body. A threshold shift is the vacuum step of a blank, which is the same stack with a layer of HfO₂, less this stack's. The learned potential is poor for open 4f shells, so it melted Y in place of Gd, and only the DFT relaxation tells the two apart. There Gd is trivalent, with its 4f electrons held in the core, so their levels are left out of the gap. Our DFT code has no PAW file of Eu, Gd or Yb with 4f in the core, so VASP calculated these cells. The undoped ones are our DFT code's.", "check_against_measurements": "This method missed its check: for six elements, differences between mean shifts were 0.32 V off, where 0.25 was allowed and predicting no change gives 0.44. That supports a large change's direction, and not its size. The other quantities are unchecked. Measured with Gd alone, in other stacks: about −0.35 V from a cap of unknown dose, though +0.11 V without the gate's silicon overlayer (Caraveo-Frescas et al., Applied Physics Letters, 2012). No measured shift was compared for Ra.", "limits": "There is no silicon channel, gate metal or fixed charge, and the layer was put at the interface by hand. The potentials have no explicit long-range electrostatics. PET-MAD's energies favour large dipoles more than r²SCAN's do, so it probably exaggerates differences between layers. The slab's free faces can set its gap. The melt's height is fixed by an assumed volume for each oxide, which the added thickness mostly repeats.", "note": "This is one small glass. Its step scatters from glass to glass by 0.6 to 1.2 V, depending on the layer, so only the mean of many is a prediction. A state's shares are of its weight inside VASP's PAW spheres, and another division would give other shares.", "zero_of_the_shifts": "The blank only adds HfO₂ to HfO₂, which should shift nothing, yet its vacuum step lies 0.26 ± 0.05 V from that of the stack with no layer, for an unknown cause. So the zero of these shifts is unsure by about that much, and those from the blank were mostly more negative than the measured ones.", "threshold_shift_of_all_cells_V": {"mean": -0.665, "standard_error": 0.073, "cells": 128, "mean_from_the_stack_with_no_layer": -0.4}, "r2SCAN": {"vacuum_step_hafnia_less_silica_eV": -0.752, "slab_gap_eV": 4.468, "highest_filled_state_shares": {"O": 0.9, "Si": 0.0, "Hf": 0.0, "Ra": 0.0, "Gd": 0.1}, "lowest_empty_state_shares": {"O": 0.14, "Si": 0.0, "Hf": 0.83, "Ra": 0.0, "Gd": 0.03}, "threshold_shift_V": -0.768, "largest_force_left_eV_per_angstrom": 0.188, "dopants": {"Gd": {"effective_coordination_number": 4.8, "oxygen_bond_angstrom": 2.271, "share_of_its_oxygens_on_Si": 0.67, "share_of_its_oxygens_on_Hf": 0.52}, "Ra": {"effective_coordination_number": 7.66, "oxygen_bond_angstrom": 2.945, "share_of_its_oxygens_on_Si": 0.24, "share_of_its_oxygens_on_Hf": 0.94}}, "Si_O_Si_bridges": 39, "oxygens_on_one_Si": 19, "O_O_bonds": 0}, "structure_from_the_learned_potentials": {"cell_angstrom": [10.5, 10.5, 29.0], "elements": "O Si O Si O O O Si O O Si Si O O Si Si O Si O Si O O O O O O Si O O Si Si O Si O O O O O O O O O Si O Si Si Si Si O O O O O O O O Si Si O O O O Si Si O O Si O O O O Si O O Hf O Hf O O O O O O O Hf Hf O Hf O O O O O O O O O O O Hf O Hf O O O Hf Hf O Hf O Hf O O O O Hf O O O O O Hf Hf Hf O Hf O Hf O O O O O Hf Hf O Hf Hf Hf O Hf O Hf O Ra O O O Gd Gd Gd Ra O O O Gd O Gd O Gd O O O", "tags": "1001101011100111000101100011100111001000000110010111100010001011001111101211211111111112221221112222222121112221222121212221111122212112222111221111111111111111111", "positions_angstrom": [[8.267, 8.192, 12.496], [8.084, 5.656, 6.455], [2.458, 1.23, 7.652], [1.241, 2.148, 10.9], [4.496, 6.198, 9.786], [4.621, 7.228, 5.36], [2.131, 2.988, 9.779], [8.967, 0.831, 7.04], [3.39, 7.524, 12.798], [5.652, 8.212, 10.29], [6.089, 6.488, 10.492], [7.81, 8.662, 6.657], [7.625, 8.585, 8.29], [9.776, 9.434, 10.692], [6.925, 7.725, 13.282], [6.619, 9.194, 9.422], [8.011, 5.58, 8.084], [2.859, 3.557, 5.622], [8.404, 7.239, 6.128], [4.304, 4.711, 15.789], [5.014, 1.647, 7.098], [0.421, 5.037, 12.651], [10.316, 2.809, 11.282], [6.356, 9.006, 6.025], [0.539, 3.223, 7.82], [4.599, 8.04, 7.824], [5.611, 3.291, 10.82], [9.317, 4.95, 10.487], [0.872, 5.902, 15.211], [5.016, 5.669, 5.774], [3.93, 6.607, 8.25], [6.297, 2.662, 12.183], [1.238, 7.382, 9.122], [6.069, 6.706, 12.192], [9.648, 1.973, 6.091], [4.716, 5.544, 7.352], [1.09, 0.696, 10.239], [10.43, 6.488, 8.808], [6.643, 5.344, 5.69], [5.637, 10.237, 8.614], [2.336, 6.854, 8.008], [2.965, 3.714, 7.234], [6.07, 1.26, 8.245], [8.552, 4.133, 12.947], [0.98, 4.607, 14.194], [10.417, 3.417, 6.301], [4.815, 8.59, 6.294], [8.548, 9.623, 11.712], [9.85, 0.458, 8.334], [7.332, 10.021, 10.638], [2.651, 1.945, 14.818], [2.065, 1.991, 12.228], [4.166, 3.749, 11.472], [3.967, 4.629, 5.027], [7.546, 1.38, 7.598], [0.984, 8.976, 8.899], [0.847, 9.648, 17.415], [3.644, 0.997, 6.509], [3.87, 9.921, 6.079], [9.304, 4.615, 6.07], [6.362, 4.764, 10.701], [1.226, 3.705, 5.319], [8.918, 6.021, 9.365], [9.72, 4.214, 11.858], [8.76, 9.914, 6.252], [3.258, 1.998, 5.263], [0.117, 10.158, 9.512], [8.606, 0.27, 12.807], [5.813, 2.31, 9.523], [8.836, 10.452, 19.496], [1.775, 7.084, 10.572], [2.073, 2.758, 8.186], [3.977, 6.317, 15.572], [3.466, 8.908, 22.151], [8.343, 8.896, 18.212], [6.476, 10.19, 18.747], [1.714, 7.793, 22.436], [2.87, 4.319, 16.563], [8.741, 5.266, 19.393], [6.728, 2.237, 18.083], [1.566, 0.234, 16.415], [6.975, 7.217, 18.08], [8.771, 2.376, 20.313], [8.012, 1.379, 15.548], [5.077, 3.447, 18.664], [3.653, 6.284, 19.858], [4.552, 9.82, 16.836], [10.465, 10.38, 23.539], [8.713, 3.978, 23.965], [5.212, 3.977, 23.972], [5.334, 2.188, 20.276], [8.716, 1.172, 23.914], [1.717, 9.232, 23.963], [5.186, 7.58, 20.352], [5.323, 1.325, 15.382], [1.515, 2.48, 20.133], [10.464, 8.908, 22.15], [8.713, 9.23, 23.965], [5.214, 6.42, 23.915], [3.466, 5.128, 23.541], [10.461, 1.13, 21.954], [3.466, 10.377, 23.542], [1.711, 6.422, 23.908], [1.087, 10.175, 18.955], [1.71, 1.173, 23.912], [6.581, 0.6, 16.75], [1.832, 3.421, 18.3], [1.576, 8.27, 17.037], [6.965, 10.378, 23.541], [3.467, 3.658, 22.15], [8.713, 2.542, 22.439], [8.662, 7.734, 20.299], [6.96, 3.659, 22.152], [3.466, 1.131, 21.959], [5.215, 9.229, 23.968], [3.649, 2.518, 13.222], [6.959, 6.382, 21.959], [5.596, 5.031, 19.744], [6.962, 8.909, 22.149], [9.791, 9.928, 17.013], [10.464, 6.38, 21.955], [8.713, 7.793, 22.439], [6.963, 5.127, 23.543], [2.146, 6.416, 16.714], [0.998, 5.336, 18.195], [10.33, 6.526, 19.661], [9.758, 7.459, 18.015], [7.088, 6.326, 19.873], [1.717, 3.98, 23.965], [3.466, 6.381, 21.958], [5.218, 1.172, 23.917], [3.514, 2.084, 17.893], [8.716, 6.419, 23.909], [3.473, 0.942, 16.223], [10.408, 1.261, 19.714], [10.465, 3.656, 22.15], [5.214, 7.791, 22.44], [1.716, 2.542, 22.438], [10.465, 5.128, 23.538], [6.033, 9.057, 13.53], [7.162, 1.224, 19.855], [3.288, 4.351, 19.333], [5.213, 2.541, 22.442], [6.963, 1.133, 21.957], [3.76, 10.124, 19.633], [1.782, 7.222, 20.237], [3.736, 7.017, 18.025], [0.125, 2.288, 17.867], [10.193, 1.459, 15.74], [6.566, 4.726, 13.138], [6.673, 0.913, 13.527], [8.749, 5.205, 16.532], [4.51, 0.72, 12.77], [7.044, 6.676, 14.52], [7.679, 6.84, 10.114], [2.78, 5.773, 11.862], [5.468, 4.505, 16.92], [4.328, 9.131, 12.058], [0.111, 3.449, 14.929], [5.431, 7.812, 16.584], [4.904, 3.989, 14.444], [7.271, 9.229, 16.475], [2.507, 4.391, 13.698]]}, "structure_after_r2SCAN": {"cell_angstrom": [10.5, 10.5, 29.0], "elements": "O Si O Si O O O Si O O Si Si O O Si Si O Si O Si O O O O O O Si O O Si Si O Si O O O O O O O O O Si O Si Si Si Si O O O O O O O O Si Si O O O O Si Si O O Si O O O O Si O O Hf O Hf O O O O O O O Hf Hf O Hf O O O O O O O O O O O Hf O Hf O O O Hf Hf O Hf O Hf O O O O Hf O O O O O Hf Hf Hf O Hf O Hf O O O O O Hf Hf O Hf Hf Hf O Hf O Hf O Ra O O O Gd Gd Gd Ra O O O Gd O Gd O Gd O O O", "tags": "1001101011100111000101100011100111001000000110010111100010001011001111101211211111111112221221112222222121112221222121212221111122212112222111221111111111111111111", "positions_angstrom": [[8.381, 8.089, 12.431], [8.084, 5.656, 6.455], [2.458, 1.23, 7.652], [1.3, 2.102, 10.935], [4.5, 6.196, 9.784], [4.621, 7.228, 5.36], [2.166, 2.932, 9.785], [8.967, 0.831, 7.04], [3.499, 7.598, 12.823], [5.664, 8.191, 10.236], [6.129, 6.497, 10.453], [7.81, 8.662, 6.657], [7.625, 8.585, 8.29], [9.734, 9.268, 10.532], [7.034, 7.701, 13.238], [6.632, 9.202, 9.415], [8.011, 5.58, 8.084], [2.859, 3.557, 5.622], [8.404, 7.239, 6.128], [4.897, 4.252, 15.772], [5.014, 1.647, 7.098], [0.688, 5.01, 12.698], [10.445, 2.866, 11.357], [6.356, 9.006, 6.025], [0.539, 3.223, 7.82], [4.599, 8.04, 7.824], [5.822, 3.283, 10.766], [9.382, 5.027, 10.597], [1.328, 5.587, 15.314], [5.016, 5.669, 5.774], [3.93, 6.607, 8.25], [6.77, 2.697, 11.951], [1.242, 7.38, 9.132], [6.112, 6.722, 12.151], [9.648, 1.973, 6.091], [4.716, 5.544, 7.352], [1.002, 0.674, 10.288], [10.43, 6.488, 8.808], [6.643, 5.344, 5.69], [5.637, 10.237, 8.614], [2.336, 6.854, 8.008], [2.965, 3.714, 7.234], [6.07, 1.26, 8.245], [8.791, 4.219, 13.1], [1.323, 4.427, 14.17], [10.417, 3.417, 6.301], [4.815, 8.59, 6.294], [8.625, 9.513, 11.647], [9.85, 0.458, 8.334], [7.33, 9.976, 10.676], [3.105, 1.644, 14.85], [2.198, 1.832, 12.207], [4.413, 3.646, 11.509], [3.967, 4.629, 5.027], [7.546, 1.38, 7.598], [0.984, 8.976, 8.899], [1.6, 9.194, 17.262], [3.644, 0.997, 6.509], [3.87, 9.921, 6.079], [9.304, 4.615, 6.07], [6.445, 4.811, 10.59], [1.226, 3.705, 5.319], [8.94, 6.013, 9.385], [9.898, 4.282, 11.941], [8.76, 9.914, 6.252], [3.258, 1.998, 5.263], [0.099, 10.138, 9.491], [8.881, 0.175, 12.679], [5.858, 2.32, 9.465], [9.644, 9.97, 19.36], [1.79, 7.036, 10.571], [2.073, 2.758, 8.186], [4.571, 5.845, 15.497], [4.316, 8.362, 22.037], [9.122, 8.434, 18.058], [7.275, 9.701, 18.646], [2.563, 7.248, 22.322], [3.476, 3.867, 16.522], [9.56, 4.808, 19.342], [7.503, 1.753, 18.008], [2.302, -0.24, 16.244], [7.791, 6.734, 17.957], [9.59, 1.86, 20.214], [8.721, 0.981, 15.505], [5.85, 2.921, 18.595], [4.479, 5.789, 19.758], [5.269, 9.459, 16.725], [11.314, 9.835, 23.425], [9.563, 3.432, 23.851], [6.062, 3.432, 23.859], [6.159, 1.689, 20.19], [9.565, 0.626, 23.8], [2.566, 8.686, 23.849], [6.034, 7.051, 20.244], [5.993, 1.05, 15.418], [2.317, 1.966, 20.06], [11.313, 8.362, 22.036], [9.562, 8.684, 23.851], [6.063, 5.875, 23.802], [4.315, 4.582, 23.427], [11.311, 0.585, 21.841], [4.316, 9.831, 23.428], [2.56, 5.876, 23.794], [1.858, 9.729, 18.795], [2.56, 0.628, 23.798], [7.308, 0.161, 16.646], [2.595, 2.962, 18.28], [2.363, 7.836, 16.912], [7.814, 9.833, 23.428], [4.316, 3.112, 22.036], [9.562, 1.996, 22.325], [9.462, 7.246, 20.224], [7.81, 3.113, 22.038], [4.315, 0.585, 21.845], [6.064, 8.683, 23.855], [3.791, 2.414, 13.178], [7.808, 5.836, 21.846], [6.457, 4.527, 19.555], [7.811, 8.364, 22.035], [10.539, 9.455, 16.87], [11.313, 5.834, 21.841], [9.562, 7.248, 22.325], [7.812, 4.581, 23.429], [2.794, 5.97, 16.685], [1.758, 4.868, 18.202], [11.131, 6.074, 19.576], [10.582, 7.038, 17.96], [7.899, 5.868, 19.77], [2.566, 3.434, 23.851], [4.315, 5.835, 21.844], [6.067, 0.626, 23.804], [4.234, 1.637, 17.801], [9.565, 5.873, 23.795], [4.162, 0.563, 16.113], [11.213, 0.765, 19.609], [11.315, 3.11, 22.036], [6.064, 7.245, 22.326], [2.565, 1.996, 22.324], [11.314, 4.582, 23.424], [6.232, 9.077, 13.487], [7.976, 0.72, 19.744], [4.099, 3.87, 19.255], [6.063, 1.995, 22.328], [7.812, 0.587, 21.844], [4.52, 9.575, 19.519], [2.626, 6.753, 20.164], [4.45, 6.54, 17.952], [0.912, 1.842, 17.78], [10.951, 1.081, 15.608], [6.741, 4.717, 13.078], [7.055, 1.034, 13.446], [9.392, 4.642, 16.615], [4.874, 0.798, 12.711], [7.153, 6.645, 14.452], [7.718, 6.875, 10.089], [2.991, 5.83, 11.851], [6.122, 3.997, 16.805], [4.508, 9.202, 12.056], [0.537, 3.165, 14.793], [6.142, 7.39, 16.515], [5.316, 3.54, 14.352], [8.001, 8.804, 16.37], [2.83, 4.251, 13.613]]}, "run_times": ["melt and quench of 2 cells with the learned potential PET-MAD, 64 runs (163 atoms): 2,218 to 5,334 s each on 4 vCPUs (AMD EPYC, Intel Xeon).", "r²SCAN relaxation in VASP, 128 runs (163 atoms): 1,166 to 4,806 s each on 16 vCPUs (AMD EPYC, Intel Xeon).", "HSE06 single point in VASP, 4 runs (163 atoms): 1,309 to 2,585 s each on 16 vCPUs (AMD EPYC, Intel Xeon)."]}